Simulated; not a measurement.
{"formula": "Bi2Sn2O7", "space_group": "Fd-3m", "property": "vacancy", "of": {"defect": "O vacancy", "site": ["O", "8a", 0.125, 0.125, 0.125], "charge": 0}, "method": {"name": "r²SCAN supercell, relaxed in a fixed cell", "program": "dft", "known_error": "In 25 pure metals the vacancy's energy was 0.3 eV from the measured one on average and up to 1.1 eV off, and O's in twelve oxides 0.8 eV and up to 1.9; no alloy or metallic compound was checked, and of magnetic compounds only two oxides, whose O vacancies were 0.3 and 0.9 eV too high."}, "notes": ["It is in a supercell of 88 atoms that repeats every 10.6 Å.", "In the compound the chemical potential of O is at most its element's, and wherever it is lower, the vacancy costs less by as much.", "Only the neutral defect was calculated, though in a crystal with a gap a charged one may cost less.", "An element's sites are numbered in the order in which the structure lists them.", "The values leave out spin–orbit coupling.", "The remaining notes are on the crystal's structure and ground state.", "A real form can lie above another if it is made at high pressure or temperature. DFT can also misrank two forms, as r²SCAN puts rutile above anatase, and hcp Co above bcc.", "With spin–orbit coupling a gap in r²SCAN is usually too narrow, so it needn't be nearer the real one than the gap without."], "caution": "Some of these results are doubtful; see the notes after them.", "values": {"formation_energy_with_its_atom_put_in_its_element_eV": 3.29, "the_same_with_no_atom_moved_eV": 3.47, "element_as": "O₂ molecules", "change_of_net_moment_muB": 0.0}, "structure": {"origin_choice": 2, "cell": {"a": 10.625}, "sites": [["Bi", "16c", 0, 0, 0], ["Sn", "16d", 0.5, 0.5, 0.5], ["O", "8a", 0.125, 0.125, 0.125], ["O", "48f", 0.4191, 0.125, 0.125]], "relaxed_in": "r²SCAN", "starting_structure": "a calculated one from the Materials Project"}, "ground_state": {"method": "r²SCAN", "program": "dft", "energy_above_hull_meV_per_atom": 22, "magnetic_order": "none"}, "notes_on_the_results": {"notes": ["Another defect let the crystal relax to a form that is 16 meV per atom lower, so the crystal is unstable at 0 K, and these numbers are for the undistorted form.", "Of the sites that DFT relaxed, the cheapest is O1.", "Relaxing moves the nearest atoms: 4 Bi by 0.08 Å inwards on average.", "The crystal's gap in r²SCAN is 3.14 eV, and the vacancy leaves 2.0 electrons in it, about 1.8 eV above the valence band.", "A learned potential (PET-OMat) finds the crystal itself ready to distort, which may be its own error, so DFT started from the undistorted crystal. Other minima weren't looked for, and one may be lower. Also relaxed: O2, 0.13 eV higher (its largest move is Bi's 0.35 Å, its shortest new contact is Sn–Sn at 3.30 Å and its highest filled level lies about 0.9 eV above the valence band).", "The remaining notes are on the crystal's structure and ground state.", "The crystal lies 22 meV per atom above another structure of this formula, one from OQMD in space group Cc.", "Without spin–orbit coupling, a wide gap in r²SCAN of an oxide of Bi is typically within about 10% of the measured edge of absorption."]}, "run_times": {"this_property": ["The learned potential PET-OMat, relaxations of a supercell with a vacancy (87 atoms, 2 defect positions): 66 s on 16 vCPUs (AMD EPYC).", "r²SCAN relaxation in a fixed cell, 3 runs (4 k-points): from 17 s (87 atoms, 5 steps) to 35 s (87 atoms, 9 steps) on 16 vCPUs (AMD EPYC), summing to 72 s.", "r²SCAN single point, 5 runs: from 5 s (22 atoms, 16 k-points) to 44 s (87 atoms, 4 k-points, spin-polarised) on 4 vCPUs (AMD EPYC), summing to 2.1 min.", "r²SCAN single point, 4 runs (87 atoms): from 19 s (4 k-points, spin-polarised) to 54 s (3×3×3 k-mesh) on 16 vCPUs (AMD EPYC), summing to 2.1 min.", "Together these used 79 vCPU-minutes.", "Its runs, timed or not, include those on the perfect crystal, but not any shared ones behind its element's energy."]}}